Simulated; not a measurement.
{"step": "Ta(NH)F2* → Ta(HF)NF*", "face": "ε-TaN(10-11)", "about": "Part of a network of reactions for the thermal atomic layer deposition of TaN on itself. The slab was cut from the crystal at rev-vdW-DF2's lattice (a = 5.210, c = 2.913 Å), and is 9.2 Å thick, with its lowest 58% of atoms held and N outermost. In rev-vdW-DF2 it had the lowest surface energy of 12 endings with the film's own formula, of 4 low-index faces that aren't polar, each in its smallest cell. In rev-vdW-DF2's tests of this slab with Cl, CO and an adatom, a finer k-mesh than the energies' moved an energy of adsorption by up to 0.02 eV (0.7%), a wider cell (where the site was the same) by 0.006 eV (0.3%), and more held layers by 0.03 eV (1.1%), where the percentages are of those energies' mean size. Vibrations are taken on a rigid slab, so by the reduced mass the stretch of a bond to one of its N, other than H's, can be a quarter or more too low. The film is taken to be this form of the crystal, though it may grow in another, or be amorphous.", "method": "Plane-wave PAW DFT in our DFT code. rev-vdW-DF2 made the structures and vibrations, from starts that learned potentials proposed, and r²SCAN+rVV10, optB88-vdW and RPBE are single points on those structures. optB88-vdW is close kin to rev-vdW-DF2, so their agreement shows little, and RPBE has no dispersion, so it binds large fragments too weakly. A star marks what is adsorbed. Each fragment is alone in its cell on a clean face, where a film that grows is crowded and rough. Energies are electronic, with no zero-point energy unless they say so. The slab is Ta48N48, with its lowest 56 atoms held, in a cell of 1.12 nm² by 25 Å, with a dipole correction. Its k-mesh is 2×2 shifted for structures and 3×3 shifted for energies, which are extrapolated from a Gaussian smearing of 0.2 eV. Each energy had a search for lower electronic states. rev-vdW-DF2's also tested for a magnet, and the other methods have spin only where it found one. Wavenumbers are with the slab held still, so by the reduced mass the stretch of a bond to one of its atoms is too low, by up to about half where that atom is much the lighter. Reactants and products are each at their lowest found, and apart, from runs that aren't among those timed here. Atoms count as bonded within 1.22 times the sum of their covalent radii plus 0.1 Å, and hollows of different stacking aren't told apart.", "search": "The learned potential PET-MAD began 18 scans and 40 guesses with the bonds half made, and refined the lowest, which it also tried at 24 other places. Another learned potential climbed from 32 copies of the lowest tops. DFT tried 2 of the lowest paths, and a lower one may exist. Moves between sites and conformers are taken to be faster than the step. One calculator jumped between all these structures, which is the likely cause of any warning on its trajectory's energy.", "known_errors": ["Against 15 barriers of small molecules on Ru, Rh, Ir and NiAl, derived from measurements (three are those of functionals that match molecular beams, one of them RPBE), the mean absolute error was 0.41 eV (46% of the mean size) in rev-vdW-DF2, 0.50 (55%) in r²SCAN+rVV10, 0.35 (39%) in optB88-vdW and 0.16 (18%) in RPBE. On average rev-vdW-DF2 put the 7 from the gas 0.56 eV (77%) too low, the 5 splittings on the surface 0.29 eV (31%) too low and the 3 recombinations 0.28 eV (22%) too high. In rev-vdW-DF2, 29 differences between them of over 0.2 eV (0.87 on average) were 58% off, and 86% had the right sign. So rev-vdW-DF2 missed our pass mark (0.2 eV and 25%, with differences under 50% off and 85% right in sign). RPBE met it. Trends between faces are barely tested. No measured case had a halogen, a precursor or a large ligand, or was on Mo or a silicide.", "In all 26 whole reactions that were checked against tabulated enthalpies (of metal halides, carbonyls and RuO₄), all four methods put the way from the gaseous precursor to the film too far uphill, by a mean 1.6 to 1.9 eV a molecule (47% to 57% of the mean size). Their spread doesn't show this error, and how it's shared among the steps is unknown.", "A random 162 steps were searched again on PET-MAD alone, about three times as hard and from another seed. In rev-vdW-DF2 its top was over 0.1 eV lower (about 14% of a typical barrier) in 24, and that much higher in 11. Only 10 of the lower ones were converged saddles that lead to the products, and those were at most 0.5 eV lower.", "As a test of the program alone, VASP made r²SCAN+rVV10 single points on the same structures for 1099 steps of smaller fragments without spin. Its barriers differed from our DFT code's by a mean 0.004 eV (0.6% of their mean size), and by at most 0.03."], "outcome": "The top is a saddle that was converged on DFT's forces, with a negative curvature along its mode. DFT relaxations from its two sides gave the structures before and after it. Those could stop at 0.05 eV/Å, so either may be a shelf and no true minimum.", "top_above_the_reactants_eV": {"rev-vdW-DF2": 2.12, "r²SCAN+rVV10": 2.28, "optB88-vdW": 2.22, "RPBE": 1.98, "range": "0.30 eV, 14% of their mean size (0.16 eV without RPBE)"}, "reaction_energy_eV": {"rev-vdW-DF2": 1.78, "r²SCAN+rVV10": 1.9, "optB88-vdW": 1.88, "RPBE": 1.73, "range": "0.17 eV, 9% of their mean size (0.12 eV without RPBE)", "signs": "agree"}, "rates": {"about": "By transition-state theory, at kT/h over the highest in free energy of the top and the two sides, with no tunnelling, diffusion or count of equivalent paths. Where two fragments meet, a constant is per site, and is to be multiplied by both coverages. The adsorbate's atoms vibrate harmonically on a rigid slab, with imaginary modes and those under 50 cm⁻¹ raised to that, which understates the entropy of what is loosely bound.", "°C": [200, 300, 400], "forward": {"rev-vdW-DF2_zero_point_change_to_the_top_eV": -0.05, "rev-vdW-DF2_prefactor_over_the_top_at_300_°C_per_s": "8.0e+13", "log10_rate_constant_per_s": {"rev-vdW-DF2": [-8.3, -4.3, -1.6], "r²SCAN+rVV10": [-10.0, -5.7, -2.7], "optB88-vdW": [-9.3, -5.2, -2.3], "RPBE": [-6.7, -3.1, -0.5], "range": [3.3, 2.6, 2.2], "range_without_RPBE": [1.7, 1.4, 1.1]}}, "backward": {"rev-vdW-DF2_zero_point_change_to_the_top_eV": 0.04, "rev-vdW-DF2_prefactor_over_the_top_at_300_°C_per_s": "2.0e+13", "log10_rate_constant_per_s": {"rev-vdW-DF2": [9.1, 9.9, 10.4], "r²SCAN+rVV10": [8.7, 9.5, 10.2], "optB88-vdW": [9.1, 9.9, 10.5], "RPBE": [10.1, 10.7, 11.2], "range": [1.4, 1.2, 1.0], "range_without_RPBE": [0.4, 0.4, 0.3]}}}, "in_rev-vdW-DF2": {"apart": {"Ta(NH)F2*": "Ta to 1 N and 4 Ta; F to 1 Ta; N to 2 Ta", "Ta(HF)NF*": "Ta to 2 N and 4 Ta; N to 2 Ta"}, "along_the_path": {"before": {"eV_against_the_top_on_the_structures_mesh": -1.96, "parting_N4–H5_Å": 1.02, "forming_F3–H5_Å": 3.42, "bonded": "Ta to 2 N and 4 Ta; F to 1 Ta; N to 2 Ta"}, "top": {"eV_against_the_top_on_the_structures_mesh": 0.0, "parting_N4–H5_Å": 3.03, "forming_F3–H5_Å": 0.94, "bonded": "Ta to 2 N and 4 Ta; N to 2 Ta"}, "after": {"eV_against_the_top_on_the_structures_mesh": -0.1, "parting_N4–H5_Å": 3.6, "forming_F3–H5_Å": 0.96, "bonded": "Ta to 2 N and 4 Ta; N to 2 Ta"}}, "at_the_top": {"bonds_to_the_slab_Å": {"Ta1–N(s)": [1.98, 2.07], "Ta1–Ta(s)": [2.87, 3.01, 3.02, 3.55], "N4–Ta(s)": [2.1, 2.29]}, "own_bonds_Å": {"Ta1–F2": 1.92, "Ta1–F3": 2.56, "Ta1–N4": 1.9, "F3–H5": 0.94}, "bader_charge_e": 0.12, "bader_charges_e": {"Ta1": 2.23, "F2": -0.7, "F3": -0.71, "N4": -1.41, "H5": 0.72}, "work_function_eV": {"clean": 4.28, "with_it": 3.94}, "d_band_centre_of_the_bonded_atoms_when_clean_eV": 0.95, "largest_move_of_a_slab_atom_Å": 0.16, "wavenumbers_cm-1": "175i 51 76 90 132 137 156 188 194 306 455 513 607 671 3833", "structure_Å": "Ta1 0.00 0.00 1.07; F2 -0.04 1.02 2.69; F3 -0.47 -1.66 2.96; N4 1.53 -1.09 0.80; H5 0.29 -1.66 3.51; Ta(s) -1.64 0.34 -1.27; Ta(s) 0.32 2.95 -0.88; Ta(s) 0.43 -2.35 -0.78; N(s) 0.44 0.91 -0.74; Ta(s) 2.57 0.21 -0.48; N(s) -1.20 -1.27 0.14"}}, "run_times": ["a search for a fragment's poses with the learned potential PET-MAD (101 atoms): 415 s on 16 vCPUs (AMD EPYC).", "a search for a step's saddles with the learned potential PET-MAD (101 atoms): 1,471 s on 16 vCPUs (AMD EPYC).", "rev-vdW-DF2 search for a saddle and its ends in our DFT code, with the learned potential PET-MAD choosing the steps (101 atoms): 3,692 s on 16 vCPUs (AMD EPYC).", "rev-vdW-DF2 relaxation of a slab in our DFT code (96 atoms): 72 s on 16 vCPUs (AMD EPYC).", "rev-vdW-DF2 single point on a slab in our DFT code, with a search for lower electronic states, 3 runs (96 to 101 atoms): 51 to 1,217 s each on 16 vCPUs (Intel Xeon).", "r²SCAN+rVV10 single point on a slab in our DFT code, with a search for lower electronic states, 2 runs (96 to 101 atoms): 514 to 632 s each on 16 vCPUs (Intel Xeon).", "optB88-vdW single point on a slab in our DFT code, with a search for lower electronic states, 2 runs (96 to 101 atoms): 78 to 113 s each on 16 vCPUs (AMD EPYC).", "RPBE single point on a slab in our DFT code, with a search for lower electronic states, 2 runs (96 to 101 atoms): 65 to 153 s each on 16 vCPUs (AMD EPYC, Intel Xeon).", "searches for saddles and their ends with a learned potential, and not DFT (101 atoms): 46 s on one shared H100.", "rev-vdW-DF2 force constants of an adsorbate by finite differences in our DFT code (101 atoms): 1,002 s on 16 vCPUs (Intel Xeon)."]}